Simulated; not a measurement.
{"formula": "Zn2Te3O8", "space_group": "C2/c", "property": "doping limits", "method": {"name": "r²SCAN supercells of the charged native defects, at one k-point, corrected for their size, and set against HSE06's band edges", "program": "VASP 6.6.1, with our DFT code for the band edges and the permittivity, and pydefect 0.10.1 for the correction", "known_error": "Where two crystals' limits differed by 0.75 eV or more, the one with the lower value had reached the higher measured carrier density in 26 of 26 p-type pairs, mostly against three oxides, and 36 of 47 n-type ones, and in wide gaps the limits can be too hopeful by 0.7 eV or more."}, "notes": ["The limits are from vacancies of Zn, Te and O; interstitial Zn, Te and O; the antisites O on Zn, O on Te, Zn on O, Te on O, Te on Zn and Zn on Te. Of the sites of O, only three were calculated. Net charges are in brackets, with any spin. With its electrons paired, each is taken at its usual charges, or, if it has none, at growing charges of both signs, up to one that is too great for it, and beyond 4 only as far as its ions' full charges lead. Unpaired electrons are tried where one of those states has a level for them. A listed state needn't be the defect's stable one anywhere in the gap, and at a high charge may include carriers that the host traps beside it. The supercell has 78 atoms, and its images lie 10.0 Å apart. There, at one mean-value k-point, away from Γ, VASP relaxed 136 defect structures with PBEsol, and then, with r²SCAN, each defect's best at each charge that it held. A relaxation stops, often at its first step in the second functional, once it is predicted to gain under 4 meV more in the first or 8 meV in the second, and that gain is counted. One that runs out of steps may have up to 50 meV left. The size correction (after Kumagai and Oba) uses a static permittivity of 10 to 29 by axis.", "A limit is the Fermi level at which the first of these native defects costs nothing, and says nothing of whether a dopant dissolves or is shallow.", "The remaining notes are on the crystal's structure and ground state.", "The gap in r²SCAN is typically 20 to 30% too narrow, by our tests."], "caution": "Some of these results are doubtful; see the notes after them.", "values": {"host_band_gap_eV": 4.75, "p_type_limit_above_valence_band_eV": 1.26, "n_type_limit_below_conduction_band_eV": 1.35, "growth_for_these_limits": "the best for each doping"}, "structure": {"cell": {"a": 12.696, "b": 5.192, "c": 11.833, "beta": 99.71}, "sites": [["Zn", "8f", 0.2275, 0.2197, 0.3427], ["Te", "4e", 0, 0.8664, 0.25], ["Te", "8f", 0.1368, 0.2035, 0.0534], ["O", "8f", 0.0815, 0.0908, 0.3545], ["O", "8f", 0.1133, 0.1037, 0.6411], ["O", "8f", 0.1971, 0.388, 0.1863], ["O", "8f", 0.2355, 0.5179, 0.4624]], "relaxed_in": "r²SCAN", "starting_structure": "a measured one from the Crystallography Open Database"}, "ground_state": {"method": "r²SCAN", "program": "our DFT code", "energy_above_hull_meV_per_atom": 0, "magnetic_order": "none"}, "notes_on_the_results": {"notes": ["Aligned by the mean electrostatic potential, HSE06's valence-band top lies 0.59 eV below r²SCAN's, and its conduction-band bottom 0.30 eV above r²SCAN's, whose gap is 3.87 eV with the supercell's settings. These values leave out spin–orbit coupling, which narrows the ground state's gap by 0.03 eV. The chemical potentials are bounded by the crystal's competing phases, calculated in our DFT code with r²SCAN at 0 K, and by O₂ at 1000 K and 1 bar, with free energies from CODATA and the NIST-JANAF tables. Any lower form of its own formula is ignored.", "p-type limit: 1.26 eV, counted from the valence-band top into the gap. With the Fermi level there, Te on Zn (4+) costs nothing. This is in the growth that favours p-type doping most, with chemical potentials, counted from the elements at 0 K, of −2.34 eV for Zn, −1.05 eV for Te and −1.10 eV for O, in equilibrium with O₂ gas at 1000 K and 1 bar and solid Zn₃TeO₆ from the Materials Project.", "In that growth, with the Fermi level at the valence-band top, the formation energies, in the order in which the donors would pin it, are −5.06 eV for Te on Zn (4+), −2.44 eV for the O vacancy (2+), −2.37 eV for Te on Zn (2+), −3.33 eV for Te on Zn (3+, spin 1/2), −1.57 eV for interstitial Zn (2+), −2.88 eV for Zn on O (4+), −4.25 eV for Te on O (6+), −2.82 eV for interstitial Te (4+), −2.02 eV for Te on O (5+, spin 1/2), −1.60 eV for Te on O (4+), −0.39 eV for Zn on O (3+, spin 1/2), −0.27 eV for interstitial Te (3+, spin 1/2), −0.04 eV for the O vacancy (+, spin 1/2), −0.11 eV for Te on O (3+, spin 1/2), 0.62 eV for Te on O (2+), 0.64 eV for Zn on O (2+), 2.73 eV for O on Zn (4+), 2.98 eV for O on Zn (3+, spin 1/2), 1.11 eV for Te on Zn (+, spin 1/2), 1.34 eV for interstitial Zn (+, spin 1/2), 3.61 eV for O on Zn (2+), 4.48 eV for O on Te (2+), 2.40 eV for Te on O (+, spin 1/2), 3.59 eV for Zn on O (+, spin 1/2), 4.58 eV for O on Zn (+, spin 1/2) and 4.79 eV for O on Te (+, spin 1/2). For interstitial Te (6+), a lower form of Te on O (4+) and a lower form of Te on O (5+, spin 1/2) there is only a rough estimate from PBEsol, by which each would pin the Fermi level later. Te on Zn (4+) has 6 O at 1.90 to 2.06 Å, where Zn had 5 O at 2.00 to 2.20 Å.", "n-type limit: 1.35 eV, counted from the conduction-band bottom into the gap. With the Fermi level there, the Zn vacancy (2−) and Zn on Te (2−) cost nothing. This is in the growth that favours n-type doping most, with chemical potentials, counted from the elements at 0 K, of −1.70 eV for Zn, 0.00 eV for Te and −1.65 eV for O, in equilibrium with elemental Te.", "In that growth, with the Fermi level at the conduction-band bottom, the formation energies, in the order in which the acceptors would pin it, are −2.69 eV for the Zn vacancy (2−), −2.69 eV for Zn on Te (2−), −2.57 eV for interstitial O (2−), −5.00 eV for the Te vacancy (4−), −7.43 eV for O on Te (6−), −4.70 eV for O on Zn (4−), −4.51 eV for O on Te (5−, spin 1/2), −2.13 eV for the Te vacancy (3−, spin 1/2), −2.78 eV for O on Te (4−), −2.34 eV for Te on O (4−), −1.74 eV for O on Zn (3−, spin 1/2), −1.24 eV for Zn on O (4−), −0.91 eV for Te on O (3−, spin 1/2), −0.75 eV for O on Te (3−, spin 1/2), −0.27 eV for Te on O (2−), 0.02 eV for interstitial O (−, spin 1/2), 0.09 eV for Zn on O (3−, spin 1/2), 0.46 eV for O on Zn (2−), 0.69 eV for Zn on Te (−, spin 1/2), 0.70 eV for the Zn vacancy (−, spin 1/2), 1.73 eV for O on Te (2−), 0.91 eV for Te on O (−, spin 1/2), 2.03 eV for Zn on O (2−), 3.35 eV for O on Zn (−, spin 1/2), 3.63 eV for Zn on O (−, spin 1/2) and 4.46 eV for O on Te (−, spin 1/2). Around the Zn vacancy (2−), its 5 nearest O (at first 2.00 to 2.20 Å away) move about 0.15 Å outwards.", "HSE06 often falls short in a gap this wide. DD-RSH-CAM, a hybrid whose exact exchange follows the crystal's screening in r²SCAN, puts the band edges 5.9 eV apart, by our DFT code and without spin–orbit coupling. In oxides that is often 0.5 eV or more too wide. With its edges in place of HSE06's, the same defects would give a p-type limit of 2.04 eV and an n-type limit of 1.71 eV. In our tests on four oxides and nitrides, published n-type limits lay within about 0.2 eV of DD-RSH-CAM's, and three p-type ones between the two hybrids'.", "O on Te (4+) and O on Te (3+) are left out, since each doesn't hold that charge here, and takes electrons from the valence band or from distant atoms. Whether a defect holds a charge was tested only in PBEsol or r²SCAN, so a state that is left out might be held with the Fermi level between r²SCAN's band edge and HSE06's."]}, "run_times": {"this_property": ["Our DFT code, r²SCAN single point (26 atoms, 24 k-points): 10 s on 4 vCPUs (AMD EPYC 9R45).", "Our DFT code, HSE06 single point with band energies (26 atoms, 16 k-points, bands at 4 k-points): 2.2 min on 16 vCPUs (AMD EPYC).", "Our DFT code, r²SCAN single point with band energies (26 atoms, 60 k-points, bands at 4 k-points): 21 s on 4 vCPUs (Intel Xeon 6975P-C).", "Our DFT code, r²SCAN DFPT Γ-point phonons, permittivity and Born charges with their ground state (26 atoms, 24 k-points, further k-points of its own for the field's response): 78 s on 16 vCPUs (Intel Xeon).", "pydefect, finite-size charge corrections, 190 runs: 2 to 4 s each on 4 vCPUs, summing to 9.1 min.", "Our DFT code, r²SCAN DFPT permittivity and Born charges with their ground state (26 atoms, 24 k-points, further k-points of its own for the field's response): 16 s on 16 vCPUs (AMD EPYC).", "Our DFT code, RPA@r²SCAN dielectric matrix at one q-point with its ground state (26 atoms, 3 k-points, 1,604 empty bands, 150 eV screening cutoff): 45 s on 16 vCPUs (AMD EPYC).", "Our DFT code, DD-RSH-CAM single point (26 atoms, 16 k-points): 84 s on 16 vCPUs (AMD EPYC).", "Our DFT code, DD-RSH-CAM's screened stand-in single point with band energies (26 atoms, 16 k-points, bands at 4 k-points): 2.7 min on 16 vCPUs (AMD EPYC).", "Its runs, timed or not, include those on the perfect crystal, and any on an element, but not those behind its hull of competing phases."]}}